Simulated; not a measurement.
{"formula": "Ta2BSe2", "space_group": "R-3m", "property": "relaxed structure and formation energy", "method": {"name": "r²SCAN+rVV10", "program": "dft", "known_error": "On layered crystals in our tests, it missed measured formation enthalpies by 0.08 eV per atom and volumes by 1.9% on average. Its competing phases and elements may have used one too. Put on one zero, their energies agreed within 0.13 meV per atom in nine of ten, but about one magnetic run in fifty ended in another state."}, "notes": ["A learned potential took the relaxation's first steps, and DFT finished it. No distortion of lower symmetry was looked for, except any that an order of spins or orbitals brings, so the crystal may be unstable against one.", "The values with spin–orbit coupling rest on a further run, with no atom moved. All the others leave it out.", "The hull is built from a list of measured and predicted phases of these elements, in the same method. Most of those were relaxed by a learned potential and then loosely by DFT, which in a few left the potential's cell as it was.", "In our tests the cohesive energies of 22 transition metals missed by 0.4 eV per atom on average, and a compound carries its elements' errors in proportion.", "The states at the Fermi level are averaged over about 0.1 eV.", "The formation energy is relative to bcc Ta, α-rhombohedral B and trigonal Se.", "Our list of phases has no other structure of this formula, so none was compared."], "values": {"formation_energy_eV_per_atom": -0.91, "energy_above_hull_meV_per_atom": 13, "cohesive_energy_eV_per_atom": 6.59, "band_gap_eV": 0.0, "states_at_fermi_level_per_eV_per_atom": 0.3, "unenhanced_sommerfeld_coefficient_mJ_per_K2_per_mol_of_atoms": 0.71, "density_g_per_cm3": 9.9, "volume_Å3_per_atom": 17.8, "magnetic_order": "none", "formation_energy_with_spin_orbit_eV_per_atom": -0.909, "band_gap_with_spin_orbit_eV": 0.0, "states_at_fermi_level_with_spin_orbit_per_eV_per_atom": 0.3, "dimensions_of_bonding": 2, "is_polar": false, "nearest_neighbours_Å": {"Ta–B": 2.3, "Ta–Se": 2.6}, "neighbours": {"Ta": "3 B at 2.30 Å and 3 Se at 2.60 Å [TaB₃Se₃ octahedron, angles 81 to 94°]", "B": "6 Ta at 2.30 Å", "Se": "3 Ta at 2.60 Å"}, "shortest_distances_of_other_pairs_Å": {"Ta–Ta": 3.13}, "lowest_mixture_of_other_formulas": [{"formula": "TaSe2", "space_group": "P6_3/mmc", "share_of_atoms": 0.6, "formation_energy_eV_per_atom": -0.938, "structure_is_from": "the Materials Project"}, {"formula": "TaB", "space_group": "Cmcm", "share_of_atoms": 0.4, "formation_energy_eV_per_atom": -0.901, "structure_is_from": "the Materials Project"}], "energy_above_that_mixture_meV_per_atom": 13}, "structure": {"cell": {"a": 3.373, "c": 27.106}, "sites": [["Ta", "6c", 0, 0, 0.3785], ["B", "3a", 0, 0, 0], ["Se", "6c", 0, 0, 0.2246]], "relaxed_in": "r²SCAN+rVV10", "before_relaxation": {"source": "a guess, made by putting other elements into another crystal's structure, and relaxing or resizing it with learned potentials", "space_group": "R-3m", "cell": {"a": 3.362, "c": 27.776}, "sites": [["Ta", "6c", 0, 0, 0.3774], ["B", "3a", 0, 0, 0], ["Se", "6c", 0, 0, 0.2263]]}}, "notes_on_the_results": {"notes": ["Through its 3 Se, Ta shares corners with 6 Ta (Ta–Se–Ta 81°). That count leaves out B.", "The strongest bonds, judged by their lengths, form layers, and the shortest contact between those is Se–Se at 3.70 Å.", "The relaxed crystal is itself among the listed phases, one built by analogy with a form of Ta₂CS₂.", "No lower state came from starting with parallel spins."]}, "run_times": {"relaxation_and_ground_state": ["The learned potential PET-MAD, first guess at the structure, which DFT may not use (5 atoms): 10 s on 4 vCPUs (AMD EPYC).", "r²SCAN+rVV10 single point, 4 runs (5 atoms): from 7 s (432 k-points, light settings) to 12 s (432 k-points, spin-polarised, light settings) on 4 vCPUs (AMD EPYC), summing to 36 s.", "r²SCAN+rVV10 relaxation (5 atoms, 432 k-points, 7 steps): 18 s on 4 vCPUs (AMD EPYC).", "r²SCAN+rVV10 relaxation (5 atoms, 1,058 k-points, 6 steps): 11 s on 16 vCPUs (AMD EPYC).", "r²SCAN+rVV10 single point with band energies (5 atoms, 675 k-points, bands at 267 k-points): 8 s on 16 vCPUs (AMD EPYC).", "r²SCAN+rVV10 single point with density of states (5 atoms, 432 k-points, 3,456-point k-mesh for the density of states): 6 s on 16 vCPUs (AMD EPYC).", "r²SCAN+rVV10+SOC single point with density of states (5 atoms, 432 k-points, 3,456-point k-mesh for the density of states): 15 s on 16 vCPUs (AMD EPYC).", "Together these used 15 vCPU-minutes."]}}